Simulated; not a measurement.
{"material": "Ta₂Co on Si(111)", "family": "metallic compounds on silicon and germanium", "design": {"semiconductor": "Si", "face": "(111)", "contact": "Ta2Co"}, "name": "Ta₂Co on Si(111)", "semiconductor": "Si", "semiconductor_face": "(111)", "contact": "Ta2Co", "contact_structure": "relaxed from COD 1524529", "contact_space_group": "I4/mcm", "spin": "none, so any magnetic order is left out", "terminating_element": null, "segregated_element": null, "method": "Periodic cells of alternating semiconductor and contact, each with two interfaces and its own orientation of the contact, which takes the strain. The learned potential PET-MAD chose each cell's endings and arrangement. Our DFT code then relaxed all but the semiconductor's middle in r²SCAN (PAW, 480 eV). A barrier joins r²SCAN's Fermi level to the bulk's HSE06 band edges through the electrostatic potential in that middle, with spin–orbit coupling in the valence edge. It and the interface energy are means of the cell's two interfaces. The interface energy is against the bulk semiconductor and the strained contact, whose strain energy is the learned potential's, at the chemical potentials given, which are in the middle of any range that is left free, and against the pure element for any added atoms. That with no reservoir has each cell at the potentials that favour it least, of those that the two crystals allow. A relaxation has settled once its forces are under 0.12 eV/Å and the next step promises under 0.03 eV, or once they are under 0.35 eV/Å and two steps have gained under 0.03 eV.", "check_against_measurements": {"summary": "This method failed its comparison with measurements on such contacts. Against published barriers of 12 compound contacts on Si and Ge, half of them sputtered nitrides and most with one reading, it was 0.30 eV off (root mean square). The difference between two contacts was 0.36 eV off, which is worse than the 0.26 eV of predicting none, and had the right sign in only 7 of 18 pairs that differ by 0.2 eV or more. Three of the nitrides, including the worst miss, had an amorphous layer at the interface, which the calculation lacks, but it fails without them too. SiGe and interface energies are unchecked. So these values are this method's, and aren't known to be a real contact's.", "properties": {}}, "notes": ["every interface is clean and at 0 K; the search lets the outer 3 to 4 Å of each crystal mix, which for a reactive metal can take up most or all of the contact, as that may be only 11 Å thick", "the search is short and can miss the lowest arrangement, and the barriers have no image lowering or band bending", "the k-mesh is shifted to leave out the zone's centre, so states at a band's very edge aren't sampled; a negative barrier means that the Fermi level lies in the band, and its size is rough", "VASP supplied the band edges' small steps from the k-mesh to the true extrema, and the spin–orbit shift"], "caution": "Some of these results are doubtful; see the notes after them.", "electron_barrier_eV": 0.63, "hole_barrier_eV": 0.49, "hse06_band_gap_eV": 1.12, "interface_energy_J_per_m2": 0.18, "interface_energy_with_no_reservoir_J_per_m2": 0.37, "values_are": "means over the cells", "cells_without_a_result": 0, "barrier_standard_error_eV": 0.07, "barrier_standard_error_is": "from the 0.14 eV by which such a contact's cells usually scatter", "chemical_potentials_against_the_elements_eV": {"Si": 0.0, "Ta": -0.14, "Co": -0.28}, "cells": [{"contact_face": "(110)", "contact_strains_percent": [2.5, 2.5], "area_angstrom2": 89.7, "formula": "Co36Si110Ta48", "electron_barrier_eV": 0.69, "hole_barrier_eV": 0.43, "interface_energy_J_per_m2": -0.0, "rough_electron_barriers_at_the_semiconductors_upper_and_lower_faces_from_the_field_in_its_middle_eV": [0.79, 0.6], "depth_of_the_deepest_atom_whose_bonding_differs_from_the_bulks_angstrom": 3.8, "k_mesh": [4, 4, 1], "largest_force_eV_per_angstrom": 0.115, "relaxation_settled": true, "thickest_mixed_layer_angstrom": 2.1, "contact_atoms": 84, "contact_atoms_over_3.6_angstrom_from_the_semiconductors": 40, "structure_from_the_learned_potential": {"lattice_angstrom": [[-1.923, 9.993, 0.0], [-7.693, -6.662, 0.0], [-1.404, 2.113, 37.439]], "species": ["Ta", "Ta", "Ta", "Ta", "Ta", "Ta", "Ta", "Ta", "Ta", "Ta", "Ta", "Ta", "Co", "Co", "Co", "Si", "Si", "Si", "Co", "Co", "Co", "Co", "Si", "Co", "Si", "Si", "Si", "Si", "Si", "Co", "Si", "Si", "Si", "Co", "Si", "Si", "Si", "Si", "Si", "Si", "Si", "Si", "Si", "Si", "Si", "Si", "Si", "Si", "Si", "Si", "Si", "Si", "Si", "Si", "Si", "Si", "Si", "Si", "Si", "Si", "Si", "Si", "Si", "Si", "Si", "Si", "Si", "Si", "Si", "Si", "Si", "Si", "Si", "Si", "Si", "Si", "Si", "Si", "Si", "Si", "Si", "Si", "Si", "Si", "Si", "Si", "Si", "Si", "Si", "Si", "Si", "Si", "Si", "Si", "Si", "Si", "Si", "Si", "Si", "Si", "Si", "Si", "Si", "Si", "Si", "Si", "Si", "Si", "Si", "Si", "Si", "Si", "Si", "Si", "Si", "Si", "Si", "Si", "Si", "Si", "Si", "Co", "Si", "Si", "Si", "Si", "Si", "Si", "Si", "Co", "Co", "Co", "Co", "Si", "Si", "Co", "Co", "Co", "Co", "Co", "Si", "Si", "Ta", "Ta", "Ta", "Ta", "Ta", "Ta", "Ta", "Ta", "Ta", "Ta", "Ta", "Ta", "Ta", "Ta", "Ta", "Ta", "Co", "Co", "Co", "Co", "Co", "Co", "Co", "Co", "Ta", "Ta", "Ta", "Ta", "Ta", "Ta", "Ta", "Ta", "Ta", "Ta", "Ta", "Ta", "Ta", "Ta", "Ta", "Ta", "Co", "Co", "Co", "Co", "Co", "Co", "Co", "Co", "Ta", "Ta", "Ta", "Ta"], "cartesian_positions_angstrom": [[-4.75, 5.136, -14.549], [-4.762, -2.614, -14.557], [-8.634, 1.818, -14.51], [-0.958, 0.75, -14.482], [-1.846, 5.745, -14.482], [-5.735, 2.408, -14.49], [-7.686, -3.181, -14.482], [-3.854, 0.146, -14.451], [-3.754, 7.773, -13.147], [-7.634, 4.621, -13.16], [-6.606, -0.332, -13.133], [-2.812, 2.972, -13.088], [-9.674, 2.946, -12.323], [-2.472, 0.312, -12.287], [-6.171, -2.974, -12.378], [-5.21, 3.856, -12.27], [-4.216, -1.483, -12.215], [-8.992, 0.469, -12.162], [-3.258, 5.377, -12.166], [-7.289, 2.27, -12.173], [-5.696, 6.182, -12.143], [-8.473, -1.935, -12.148], [-8.124, -4.571, -12.118], [-4.852, 1.509, -11.977], [-1.556, -1.143, -10.8], [-2.976, 1.792, -10.709], [-8.368, 3.756, -10.635], [-2.242, 4.083, -10.606], [-5.348, -4.077, -10.576], [-7.129, 0.263, -10.634], [-4.16, 6.578, -10.542], [-6.848, -1.901, -10.594], [-4.869, -0.098, -10.392], [-0.983, 0.799, -10.138], [-6.182, 2.307, -10.266], [-1.946, 1.176, -7.718], [-9.531, 3.319, -8.333], [-7.673, 0.049, -8.432], [-1.935, 3.489, -8.317], [-5.768, -3.329, -8.309], [-3.957, 0.014, -8.217], [-3.9, 6.662, -8.218], [-5.79, 3.283, -8.169], [-7.682, -2.141, -7.488], [-1.916, 7.759, -7.513], [-3.88, -2.205, -7.451], [-7.693, 4.457, -7.427], [-3.878, 4.453, -7.447], [-5.851, 1.085, -7.367], [-7.693, -2.221, -5.104], [-1.923, 7.773, -5.104], [-5.77, 1.11, -5.104], [-7.693, 4.442, -5.104], [-1.923, 1.11, -5.104], [-3.846, 4.442, -5.104], [-3.846, -2.221, -5.104], [-5.77, -1.11, -4.318], [-7.693, 2.221, -4.318], [-3.846, 2.221, -4.318], [-5.77, 5.552, -4.318], [-7.693, -4.442, -4.318], [-1.923, 5.552, -4.318], [-1.923, -1.11, -4.318], [-5.77, -1.11, -1.963], [-7.693, 2.221, -1.963], [-3.846, 2.221, -1.963], [-5.77, 5.552, -1.963], [-7.693, -4.442, -1.963], [-1.923, 5.552, -1.963], [-1.923, -1.11, -1.963], [-3.846, 0.0, -1.178], [-5.77, 3.331, -1.178], [-1.923, 3.331, -1.178], [-3.846, 6.662, -1.178], [-5.77, -3.331, -1.178], [-7.693, 0.0, -1.178], [-1.923, 9.993, -1.178], [-3.846, 0.0, 1.178], [-5.77, 3.331, 1.178], [-1.923, 3.331, 1.178], [-3.846, 6.662, 1.178], [-5.77, -3.331, 1.178], [-7.693, 0.0, 1.178], [-1.923, 9.993, 1.178], [-1.923, 1.11, 1.963], [-3.846, 4.442, 1.963], [-7.693, -2.221, 1.963], [-1.923, 7.773, 1.963], [-3.846, -2.221, 1.963], [-5.77, 1.11, 1.963], [-7.693, 4.442, 1.963], [-1.923, 1.11, 4.318], [-3.846, 4.442, 4.318], [-7.693, -2.221, 4.318], [-1.923, 7.773, 4.318], [-3.846, -2.221, 4.318], [-5.77, 1.11, 4.318], [-7.693, 4.442, 4.318], [-7.693, -4.442, 5.104], [-1.923, 5.552, 5.104], [-5.77, -1.11, 5.104], [-7.693, 2.221, 5.104], [-1.923, -1.11, 5.104], [-3.846, 2.221, 5.104], [-5.77, 5.552, 5.104], [-5.799, 5.553, 7.451], [-5.789, -1.128, 7.483], [-1.935, 5.538, 7.453], [-7.651, 2.25, 7.508], [-3.828, 2.186, 7.511], [-1.978, -1.093, 7.512], [-7.679, -4.423, 7.379], [-5.696, 3.376, 8.374], [-5.804, -3.371, 8.355], [-3.86, 6.637, 8.218], [-7.753, 0.005, 8.296], [-1.865, 3.324, 8.276], [-1.938, 10.037, 8.189], [-3.906, -0.024, 8.445], [-6.5, -1.301, 10.536], [-4.232, -2.621, 10.42], [-6.27, -3.592, 10.603], [-3.107, 1.347, 10.68], [0.165, 1.024, 10.311], [-0.878, 3.247, 10.466], [-4.777, 3.837, 10.609], [-3.898, 6.211, 10.528], [-7.41, 2.802, 10.733], [-0.672, 7.193, 10.587], [-4.36, -0.417, 10.642], [-3.718, 2.691, 12.287], [-6.108, 3.402, 12.382], [-7.618, -0.673, 12.371], [-5.657, 0.887, 12.213], [-4.838, -4.214, 12.318], [-2.849, -2.371, 12.18], [-2.333, 6.808, 12.091], [-1.355, 1.52, 12.026], [-5.304, -1.799, 12.402], [-6.584, -5.81, 12.255], [-0.921, -0.828, 12.279], [-1.894, 4.431, 12.242], [-4.268, 5.167, 13.102], [-7.245, -3.295, 13.155], [-8.101, 1.732, 13.161], [-3.328, 0.006, 13.142], [-5.177, 2.229, 14.545], [-6.154, -0.495, 14.551], [-4.247, -2.763, 14.563], [-7.123, 4.489, 14.613], [-2.295, 2.843, 14.477], [-1.379, 5.598, 14.566], [-0.411, 0.589, 14.518], [-3.28, 7.841, 14.554], [-8.099, 1.715, 15.904], [-4.233, 5.07, 15.88], [-7.16, -3.294, 15.899], [-3.267, 0.052, 15.886], [-2.325, 6.721, 16.662], [-6.157, 3.375, 16.65], [-1.368, 1.719, 16.635], [-5.216, -1.627, 16.641], [-7.616, -0.784, 16.648], [-3.753, 2.562, 16.62], [-6.656, -5.786, 16.66], [-2.803, -2.449, 16.662], [-1.858, 4.21, 17.341], [-5.672, 0.885, 17.338], [-0.884, -0.771, 17.333], [-4.727, -4.114, 17.348], [-0.861, 7.039, 18.75], [-4.704, 3.7, 18.746], [0.083, 2.036, 18.738], [-3.752, -1.287, 18.728], [-6.674, -1.939, 18.734], [-2.829, 1.4, 18.736], [-7.619, 3.06, 18.749], [-3.778, 6.382, 18.749], [-5.685, 0.898, 20.135], [-1.863, 4.212, 20.147], [-4.714, -4.126, 20.142], [-0.862, -0.778, 20.144], [-7.621, -0.789, 20.836], [-3.781, 2.538, 20.866], [-6.652, -5.769, 20.828], [-2.786, -2.445, 20.817], [-5.204, -1.62, 20.806], [-1.374, 1.722, 20.841], [-6.165, 3.386, 20.845], [-2.314, 6.717, 20.842], [-7.129, -3.289, 21.556], [-3.274, 0.03, 21.563], [-8.08, 1.738, 21.593], [-4.253, 5.054, 21.605]]}, "structure_relaxed_in_r2scan": {"lattice_angstrom": [[-1.923, 9.993, 0.0], [-7.693, -6.662, 0.0], [-1.424, 2.074, 37.393]], "species": ["Ta", "Ta", "Ta", "Ta", "Ta", "Ta", "Ta", "Ta", "Ta", "Ta", "Ta", "Ta", "Co", "Co", "Co", "Si", "Si", "Si", "Co", "Co", "Co", "Co", "Si", "Co", "Si", "Si", "Si", "Si", "Si", "Co", "Si", "Si", "Si", "Co", "Si", "Si", "Si", "Si", "Si", "Si", "Si", "Si", "Si", "Si", "Si", "Si", "Si", "Si", "Si", "Si", "Si", "Si", "Si", "Si", "Si", "Si", "Si", "Si", "Si", "Si", "Si", "Si", "Si", "Si", "Si", "Si", "Si", "Si", "Si", "Si", "Si", "Si", "Si", "Si", "Si", "Si", "Si", "Si", "Si", "Si", "Si", "Si", "Si", "Si", "Si", "Si", "Si", "Si", "Si", "Si", "Si", "Si", "Si", "Si", "Si", "Si", "Si", "Si", "Si", "Si", "Si", "Si", "Si", "Si", "Si", "Si", "Si", "Si", "Si", "Si", "Si", "Si", "Si", "Si", "Si", "Si", "Si", "Si", "Si", "Si", "Si", "Co", "Si", "Si", "Si", "Si", "Si", "Si", "Si", "Co", "Co", "Co", "Co", "Si", "Si", "Co", "Co", "Co", "Co", "Co", "Si", "Si", "Ta", "Ta", "Ta", "Ta", "Ta", "Ta", "Ta", "Ta", "Ta", "Ta", "Ta", "Ta", "Ta", "Ta", "Ta", "Ta", "Co", "Co", "Co", "Co", "Co", "Co", "Co", "Co", "Ta", "Ta", "Ta", "Ta", "Ta", "Ta", "Ta", "Ta", "Ta", "Ta", "Ta", "Ta", "Ta", "Ta", "Ta", "Ta", "Co", "Co", "Co", "Co", "Co", "Co", "Co", "Co", "Ta", "Ta", "Ta", "Ta"], "cartesian_positions_angstrom": [[-4.754, 5.148, -14.521], [-4.759, -2.568, -14.529], [-8.618, 1.84, -14.5], [-0.949, 0.77, -14.504], [-1.847, 5.785, -14.476], [-5.745, 2.434, -14.471], [-7.683, -3.155, -14.499], [-3.841, 0.167, -14.452], [-3.77, 7.82, -13.104], [-7.64, 4.643, -13.153], [-6.642, -0.334, -13.139], [-2.834, 2.991, -13.098], [-9.673, 2.968, -12.351], [-2.41, 0.388, -12.326], [-6.182, -2.946, -12.407], [-5.222, 3.852, -12.246], [-4.231, -1.42, -12.185], [-9.009, 0.523, -12.165], [-3.253, 5.409, -12.216], [-7.303, 2.261, -12.206], [-5.715, 6.213, -12.19], [-8.513, -1.99, -12.219], [-8.14, -4.578, -12.159], [-4.881, 1.464, -12.008], [-1.569, -1.098, -10.791], [-3.001, 1.81, -10.732], [-8.357, 3.794, -10.685], [-2.285, 4.101, -10.635], [-5.348, -4.011, -10.583], [-7.075, 0.332, -10.624], [-4.19, 6.577, -10.579], [-6.908, -1.838, -10.688], [-4.876, -0.092, -10.366], [-0.953, 0.829, -10.161], [-6.165, 2.38, -10.296], [-1.944, 1.158, -7.635], [-9.58, 3.314, -8.316], [-7.67, 0.044, -8.434], [-1.938, 3.455, -8.338], [-5.764, -3.382, -8.286], [-3.932, -0.005, -8.2], [-3.9, 6.67, -8.25], [-5.768, 3.289, -8.165], [-7.684, -2.161, -7.504], [-1.912, 7.748, -7.518], [-3.881, -2.226, -7.443], [-7.697, 4.418, -7.424], [-3.858, 4.455, -7.451], [-5.841, 1.074, -7.374], [-7.693, -2.221, -5.104], [-1.923, 7.773, -5.104], [-5.77, 1.11, -5.104], [-7.693, 4.442, -5.104], [-1.923, 1.11, -5.104], [-3.846, 4.442, -5.104], [-3.846, -2.221, -5.104], [-5.77, -1.11, -4.318], [-7.693, 2.221, -4.318], [-3.846, 2.221, -4.318], [-5.77, 5.552, -4.318], [-7.693, -4.442, -4.318], [-1.923, 5.552, -4.318], [-1.923, -1.11, -4.318], [-5.77, -1.11, -1.963], [-7.693, 2.221, -1.963], [-3.846, 2.221, -1.963], [-5.77, 5.552, -1.963], [-7.693, -4.442, -1.963], [-1.923, 5.552, -1.963], [-1.923, -1.11, -1.963], [-3.846, 0.0, -1.178], [-5.77, 3.331, -1.178], [-1.923, 3.331, -1.178], [-3.846, 6.662, -1.178], [-5.77, -3.331, -1.178], [-7.693, 0.0, -1.178], [-1.923, 9.993, -1.178], [-3.846, 0.0, 1.178], [-5.77, 3.331, 1.178], [-1.923, 3.331, 1.178], [-3.846, 6.662, 1.178], [-5.77, -3.331, 1.178], [-7.693, 0.0, 1.178], [-1.923, 9.993, 1.178], [-1.923, 1.11, 1.963], [-3.846, 4.442, 1.963], [-7.693, -2.221, 1.963], [-1.923, 7.773, 1.963], [-3.846, -2.221, 1.963], [-5.77, 1.11, 1.963], [-7.693, 4.442, 1.963], [-1.923, 1.11, 4.318], [-3.846, 4.442, 4.318], [-7.693, -2.221, 4.318], [-1.923, 7.773, 4.318], [-3.846, -2.221, 4.318], [-5.77, 1.11, 4.318], [-7.693, 4.442, 4.318], [-7.693, -4.442, 5.104], [-1.923, 5.552, 5.104], [-5.77, -1.11, 5.104], [-7.693, 2.221, 5.104], [-1.923, -1.11, 5.104], [-3.846, 2.221, 5.104], [-5.77, 5.552, 5.104], [-5.787, 5.58, 7.436], [-5.78, -1.1, 7.49], [-1.914, 5.569, 7.445], [-7.626, 2.285, 7.507], [-3.795, 2.195, 7.501], [-1.972, -1.078, 7.519], [-7.662, -4.399, 7.39], [-5.64, 3.404, 8.345], [-5.775, -3.342, 8.34], [-3.847, 6.647, 8.227], [-7.746, 0.061, 8.306], [-1.853, 3.365, 8.271], [-1.927, 10.046, 8.194], [-3.898, -0.004, 8.452], [-6.531, -1.281, 10.533], [-4.284, -2.62, 10.408], [-6.318, -3.58, 10.602], [-3.176, 1.368, 10.692], [0.175, 1.065, 10.309], [-0.888, 3.285, 10.482], [-4.811, 3.796, 10.608], [-3.889, 6.202, 10.548], [-7.492, 2.775, 10.771], [-0.747, 7.158, 10.61], [-4.388, -0.419, 10.656], [-3.762, 2.662, 12.34], [-6.141, 3.371, 12.386], [-7.674, -0.715, 12.382], [-5.678, 0.821, 12.207], [-4.856, -4.224, 12.278], [-2.907, -2.411, 12.192], [-2.385, 6.781, 12.137], [-1.375, 1.511, 12.023], [-5.332, -1.759, 12.408], [-6.637, -5.836, 12.287], [-0.933, -0.84, 12.276], [-1.947, 4.386, 12.243], [-4.323, 5.126, 13.058], [-7.252, -3.323, 13.136], [-8.107, 1.681, 13.134], [-3.32, -0.013, 13.139], [-5.226, 2.19, 14.51], [-6.185, -0.551, 14.532], [-4.285, -2.802, 14.53], [-7.161, 4.472, 14.571], [-2.346, 2.798, 14.477], [-1.418, 5.55, 14.545], [-0.436, 0.553, 14.504], [-3.319, 7.82, 14.53], [-8.112, 1.692, 15.87], [-4.275, 5.03, 15.852], [-7.19, -3.319, 15.878], [-3.308, 0.02, 15.877], [-2.355, 6.695, 16.618], [-6.19, 3.346, 16.625], [-1.396, 1.69, 16.612], [-5.24, -1.649, 16.612], [-7.643, -0.798, 16.614], [-3.789, 2.54, 16.585], [-6.687, -5.822, 16.627], [-2.834, -2.482, 16.63], [-1.886, 4.188, 17.332], [-5.707, 0.86, 17.341], [-0.911, -0.802, 17.328], [-4.756, -4.139, 17.334], [-0.898, 7.003, 18.72], [-4.742, 3.675, 18.708], [0.067, 2.019, 18.705], [-3.777, -1.306, 18.713], [-6.693, -1.963, 18.706], [-2.849, 1.383, 18.712], [-7.657, 3.029, 18.717], [-3.816, 6.355, 18.711], [-5.708, 0.867, 20.091], [-1.886, 4.194, 20.082], [-4.75, -4.137, 20.094], [-0.902, -0.802, 20.094], [-7.641, -0.803, 20.805], [-3.808, 2.516, 20.829], [-6.674, -5.784, 20.798], [-2.816, -2.456, 20.8], [-5.23, -1.637, 20.802], [-1.401, 1.698, 20.802], [-6.197, 3.365, 20.81], [-2.353, 6.696, 20.814], [-7.163, -3.296, 21.521], [-3.301, 0.023, 21.55], [-8.112, 1.71, 21.546], [-4.28, 5.032, 21.555]]}}, {"contact_face": "(211)", "contact_strains_percent": [2.8, -2.8], "area_angstrom2": 76.9, "formula": "Co26Si94Ta41", "electron_barrier_eV": 0.56, "hole_barrier_eV": 0.56, "interface_energy_J_per_m2": 0.29, "rough_electron_barriers_at_the_semiconductors_upper_and_lower_faces_from_the_field_in_its_middle_eV": [0.66, 0.45], "depth_of_the_deepest_atom_whose_bonding_differs_from_the_bulks_angstrom": 3.9, "k_mesh": [4, 4, 1], "largest_force_eV_per_angstrom": 0.115, "relaxation_settled": true, "thickest_mixed_layer_angstrom": 2.3, "contact_atoms": 67, "contact_atoms_over_3.6_angstrom_from_the_semiconductors": 37, "structure_from_the_learned_potential": {"lattice_angstrom": [[-3.846, -6.662, 0.0], [7.693, -6.662, 0.0], [5.088, 0.038, 35.797]], "species": ["Co", "Co", "Ta", "Ta", "Ta", "Ta", "Ta", "Ta", "Ta", "Ta", "Co", "Co", "Si", "Si", "Si", "Si", "Si", "Co", "Ta", "Si", "Si", "Co", "Co", "Si", "Si", "Si", "Si", "Si", "Co", "Si", "Si", "Si", "Si", "Si", "Si", "Si", "Si", "Si", "Si", "Si", "Si", "Si", "Si", "Si", "Si", "Si", "Si", "Si", "Si", "Si", "Si", "Si", "Si", "Si", "Si", "Si", "Si", "Si", "Si", "Si", "Si", "Si", "Si", "Si", "Si", "Si", "Si", "Si", "Si", "Si", "Si", "Si", "Si", "Si", "Si", "Si", "Si", "Si", "Si", "Si", "Si", "Si", "Si", "Si", "Si", "Si", "Si", "Si", "Si", "Si", "Si", "Si", "Si", "Si", "Si", "Si", "Si", "Si", "Si", "Si", "Si", "Co", "Si", "Si", "Si", "Co", "Si", "Si", "Si", "Si", "Si", "Si", "Si", "Co", "Co", "Ta", "Ta", "Ta", "Ta", "Ta", "Ta", "Ta", "Ta", "Co", "Co", "Co", "Co", "Ta", "Ta", "Ta", "Ta", "Ta", "Ta", "Ta", "Ta", "Co", "Co", "Co", "Co", "Ta", "Ta", "Ta", "Ta", "Ta", "Ta", "Ta", "Ta", "Co", "Co", "Co", "Co", "Ta", "Ta", "Ta", "Ta", "Ta", "Ta", "Ta", "Ta", "Co", "Co"], "cartesian_positions_angstrom": [[3.478, -11.099, -14.133], [-0.306, -7.77, -13.979], [3.151, -5.439, -13.986], [-0.702, -2.146, -13.998], [0.001, -5.281, -13.671], [3.843, -8.589, -13.543], [-2.542, -6.468, -13.511], [1.217, -9.811, -13.353], [2.007, -2.886, -13.215], [5.931, -6.316, -13.125], [1.751, -7.182, -12.68], [5.408, -10.664, -12.685], [3.274, -10.868, -11.926], [1.608, -5.055, -11.686], [4.15, -4.952, -11.645], [5.658, -8.614, -11.659], [0.345, -1.268, -11.662], [-0.135, -3.469, -11.575], [-0.35, -7.828, -11.335], [-1.094, -5.488, -11.311], [2.455, -8.77, -11.196], [4.014, -7.086, -10.937], [4.297, -12.476, -10.825], [1.794, -2.952, -10.431], [6.111, -6.553, -10.381], [5.451, -10.511, -10.248], [1.714, -6.83, -10.129], [0.544, -9.893, -10.09], [2.838, -5.006, -9.716], [4.013, -6.683, -8.512], [3.888, -13.229, -8.464], [-0.109, -6.832, -8.414], [1.887, -10.016, -8.159], [1.904, -3.403, -8.123], [5.722, -9.977, -8.049], [1.862, -5.703, -7.57], [-0.013, -2.144, -7.518], [3.788, -8.807, -7.466], [5.83, -5.576, -7.446], [-1.904, -5.573, -7.451], [-0.04, -8.926, -7.378], [0.0, -2.221, -5.104], [5.77, -5.552, -5.104], [0.0, -8.883, -5.104], [-1.923, -5.552, -5.104], [3.846, -8.883, -5.104], [1.923, -5.552, -5.104], [-1.923, -7.773, -4.318], [3.846, -11.104, -4.318], [1.923, -7.773, -4.318], [0.0, -4.442, -4.318], [5.77, -7.773, -4.318], [3.846, -4.442, -4.318], [-1.923, -7.773, -1.963], [3.846, -11.104, -1.963], [1.923, -7.773, -1.963], [0.0, -4.442, -1.963], [5.77, -7.773, -1.963], [3.846, -4.442, -1.963], [0.0, -6.662, -1.178], [5.77, -9.993, -1.178], [3.846, -6.662, -1.178], [1.923, -3.331, -1.178], [0.0, 0.0, -1.178], [1.923, -9.993, -1.178], [0.0, -6.662, 1.178], [5.77, -9.993, 1.178], [3.846, -6.662, 1.178], [1.923, -3.331, 1.178], [0.0, 0.0, 1.178], [1.923, -9.993, 1.178], [1.923, -5.552, 1.963], [0.0, -2.221, 1.963], [5.77, -5.552, 1.963], [0.0, -8.883, 1.963], [-1.923, -5.552, 1.963], [3.846, -8.883, 1.963], [1.923, -5.552, 4.318], [0.0, -2.221, 4.318], [5.77, -5.552, 4.318], [0.0, -8.883, 4.318], [-1.923, -5.552, 4.318], [3.846, -8.883, 4.318], [3.846, -4.442, 5.104], [-1.923, -7.773, 5.104], [3.846, -11.104, 5.104], [1.923, -7.773, 5.104], [0.0, -4.442, 5.104], [5.77, -7.773, 5.104], [1.864, -7.731, 7.382], [5.727, -7.813, 7.418], [-1.897, -7.824, 7.462], [3.865, -4.519, 7.471], [3.824, -11.167, 7.52], [-0.047, -4.497, 7.594], [-0.028, -0.099, 8.164], [1.891, -9.922, 8.187], [1.967, -3.388, 8.228], [3.809, -6.758, 8.245], [5.706, -9.934, 8.395], [-0.016, -6.74, 8.39], [3.686, -10.19, 9.708], [2.977, -3.46, 10.364], [7.341, -6.811, 10.474], [1.87, -8.905, 10.449], [0.16, -7.512, 10.512], [3.685, -7.172, 10.601], [5.461, -8.966, 10.779], [-0.331, -3.98, 10.865], [1.478, -5.677, 10.845], [-2.652, -4.798, 10.988], [2.068, -11.559, 11.067], [-1.902, -8.139, 11.253], [3.659, -5.159, 11.736], [-0.202, -1.893, 11.871], [3.4, -9.607, 12.421], [-0.595, -6.167, 12.516], [0.267, -9.333, 12.648], [5.259, -7.131, 12.713], [1.442, -3.801, 12.783], [4.059, -12.725, 12.928], [2.161, -7.079, 13.06], [-1.683, -3.663, 13.255], [1.825, -11.352, 13.314], [-2.058, -8.009, 13.453], [0.052, -7.511, 14.508], [3.871, -10.828, 14.609], [3.562, -5.172, 14.633], [-0.27, -1.799, 14.78], [4.307, -8.301, 15.06], [0.48, -4.996, 15.094], [1.695, -9.484, 15.12], [-2.118, -6.135, 15.271], [2.441, -2.712, 15.502], [6.222, -6.011, 15.509], [-1.74, -3.64, 15.765], [2.112, -7.001, 15.671], [0.323, -3.132, 16.937], [4.153, -6.465, 16.904], [3.858, -10.776, 17.163], [0.01, -7.453, 17.131], [0.734, -0.671, 17.552], [4.572, -3.994, 17.469], [5.813, -8.439, 17.555], [1.978, -5.13, 17.522], [-1.133, -4.985, 17.934], [2.7, -8.303, 17.886], [6.241, -5.96, 18.107], [2.399, -2.641, 18.116], [-3.242, -5.435, 19.324], [0.608, -8.778, 19.289], [4.153, -6.429, 19.528], [0.284, -3.085, 19.559], [4.906, -9.604, 19.932], [1.016, -6.298, 19.874], [2.265, -10.734, 19.894], [-1.59, -7.428, 19.977], [6.81, -7.305, 20.327], [2.956, -3.985, 20.288], [2.707, -8.252, 20.497], [-1.162, -4.936, 20.535]]}, "structure_relaxed_in_r2scan": {"lattice_angstrom": [[-3.846, -6.662, 0.0], [7.693, -6.662, 0.0], [5.116, 0.072, 35.835]], "species": ["Co", "Co", "Ta", "Ta", "Ta", "Ta", "Ta", "Ta", "Ta", "Ta", "Co", "Co", "Si", "Si", "Si", "Si", "Si", "Co", "Ta", "Si", "Si", "Co", "Co", "Si", "Si", "Si", "Si", "Si", "Co", "Si", "Si", "Si", "Si", "Si", "Si", "Si", "Si", "Si", "Si", "Si", "Si", "Si", "Si", "Si", "Si", "Si", "Si", "Si", "Si", "Si", "Si", "Si", "Si", "Si", "Si", "Si", "Si", "Si", "Si", "Si", "Si", "Si", "Si", "Si", "Si", "Si", "Si", "Si", "Si", "Si", "Si", "Si", "Si", "Si", "Si", "Si", "Si", "Si", "Si", "Si", "Si", "Si", "Si", "Si", "Si", "Si", "Si", "Si", "Si", "Si", "Si", "Si", "Si", "Si", "Si", "Si", "Si", "Si", "Si", "Si", "Si", "Co", "Si", "Si", "Si", "Co", "Si", "Si", "Si", "Si", "Si", "Si", "Si", "Co", "Co", "Ta", "Ta", "Ta", "Ta", "Ta", "Ta", "Ta", "Ta", "Co", "Co", "Co", "Co", "Ta", "Ta", "Ta", "Ta", "Ta", "Ta", "Ta", "Ta", "Co", "Co", "Co", "Co", "Ta", "Ta", "Ta", "Ta", "Ta", "Ta", "Ta", "Ta", "Co", "Co", "Co", "Co", "Ta", "Ta", "Ta", "Ta", "Ta", "Ta", "Ta", "Ta", "Co", "Co"], "cartesian_positions_angstrom": [[3.523, -11.094, -14.196], [-0.272, -7.758, -14.034], [3.165, -5.415, -14.012], [-0.695, -2.147, -14.0], [0.034, -5.262, -13.694], [3.841, -8.563, -13.576], [-2.514, -6.437, -13.516], [1.252, -9.853, -13.29], [2.009, -2.858, -13.26], [5.935, -6.32, -13.117], [1.777, -7.144, -12.674], [5.446, -10.631, -12.742], [3.326, -10.922, -11.987], [1.654, -4.983, -11.728], [4.134, -5.07, -11.633], [5.673, -8.598, -11.681], [0.377, -1.258, -11.658], [-0.128, -3.438, -11.58], [-0.42, -7.83, -11.347], [-1.079, -5.462, -11.328], [2.468, -8.769, -11.215], [4.03, -7.169, -10.8], [4.336, -12.479, -10.804], [1.795, -2.91, -10.41], [6.14, -6.537, -10.424], [5.476, -10.495, -10.271], [1.675, -6.801, -10.232], [0.543, -9.923, -10.196], [2.779, -4.989, -9.711], [3.974, -6.677, -8.479], [3.874, -13.211, -8.439], [-0.122, -6.852, -8.421], [1.842, -10.04, -8.204], [1.859, -3.43, -8.099], [5.703, -9.974, -8.055], [1.838, -5.725, -7.558], [-0.034, -2.139, -7.513], [3.75, -8.826, -7.47], [5.801, -5.586, -7.443], [-1.911, -5.578, -7.462], [-0.077, -8.951, -7.385], [0.0, -2.221, -5.104], [5.77, -5.552, -5.104], [0.0, -8.883, -5.104], [-1.923, -5.552, -5.104], [3.846, -8.883, -5.104], [1.923, -5.552, -5.104], [-1.923, -7.773, -4.318], [3.846, -11.104, -4.318], [1.923, -7.773, -4.318], [0.0, -4.442, -4.318], [5.77, -7.773, -4.318], [3.846, -4.442, -4.318], [-1.923, -7.773, -1.963], [3.846, -11.104, -1.963], [1.923, -7.773, -1.963], [0.0, -4.442, -1.963], [5.77, -7.773, -1.963], [3.846, -4.442, -1.963], [0.0, -6.662, -1.178], [5.77, -9.993, -1.178], [3.846, -6.662, -1.178], [1.923, -3.331, -1.178], [0.0, 0.0, -1.178], [1.923, -9.993, -1.178], [0.0, -6.662, 1.178], [5.77, -9.993, 1.178], [3.846, -6.662, 1.178], [1.923, -3.331, 1.178], [0.0, 0.0, 1.178], [1.923, -9.993, 1.178], [1.923, -5.552, 1.963], [0.0, -2.221, 1.963], [5.77, -5.552, 1.963], [0.0, -8.883, 1.963], [-1.923, -5.552, 1.963], [3.846, -8.883, 1.963], [1.923, -5.552, 4.318], [0.0, -2.221, 4.318], [5.77, -5.552, 4.318], [0.0, -8.883, 4.318], [-1.923, -5.552, 4.318], [3.846, -8.883, 4.318], [3.846, -4.442, 5.104], [-1.923, -7.773, 5.104], [3.846, -11.104, 5.104], [1.923, -7.773, 5.104], [0.0, -4.442, 5.104], [5.77, -7.773, 5.104], [1.861, -7.737, 7.378], [5.719, -7.844, 7.417], [-1.908, -7.817, 7.466], [3.865, -4.512, 7.474], [3.819, -11.163, 7.515], [-0.057, -4.515, 7.58], [-0.05, -0.091, 8.185], [1.903, -9.93, 8.179], [1.95, -3.389, 8.23], [3.812, -6.767, 8.246], [5.719, -9.964, 8.417], [-0.015, -6.758, 8.39], [3.668, -10.179, 9.727], [2.909, -3.518, 10.392], [7.336, -6.86, 10.5], [1.847, -8.879, 10.45], [0.159, -7.481, 10.539], [3.693, -7.196, 10.613], [5.462, -8.957, 10.8], [-0.348, -3.97, 10.867], [1.439, -5.686, 10.879], [-2.668, -4.795, 10.978], [2.023, -11.537, 11.086], [-1.939, -8.141, 11.249], [3.616, -5.192, 11.741], [-0.221, -1.903, 11.922], [3.363, -9.613, 12.397], [-0.614, -6.204, 12.56], [0.252, -9.318, 12.612], [5.256, -7.153, 12.745], [1.42, -3.824, 12.805], [4.015, -12.72, 12.921], [2.127, -7.051, 13.072], [-1.727, -3.675, 13.24], [1.763, -11.358, 13.337], [-2.102, -8.03, 13.464], [0.026, -7.525, 14.553], [3.832, -10.823, 14.635], [3.53, -5.158, 14.659], [-0.313, -1.804, 14.781], [4.283, -8.309, 15.086], [0.451, -5.011, 15.117], [1.657, -9.479, 15.122], [-2.166, -6.143, 15.283], [2.404, -2.69, 15.519], [6.205, -6.008, 15.517], [-1.756, -3.649, 15.785], [2.111, -6.999, 15.691], [0.322, -3.138, 16.953], [4.166, -6.45, 16.913], [3.856, -10.769, 17.176], [0.016, -7.44, 17.156], [0.739, -0.662, 17.563], [4.586, -3.96, 17.471], [5.823, -8.444, 17.576], [1.998, -5.12, 17.541], [-1.119, -4.97, 17.95], [2.724, -8.286, 17.906], [6.254, -5.956, 18.13], [2.417, -2.626, 18.137], [-3.215, -5.398, 19.335], [0.643, -8.748, 19.31], [4.208, -6.395, 19.538], [0.339, -3.054, 19.564], [4.968, -9.574, 19.983], [1.071, -6.27, 19.896], [2.305, -10.703, 19.898], [-1.558, -7.373, 19.996], [6.863, -7.281, 20.35], [3.009, -3.951, 20.305], [2.753, -8.214, 20.506], [-1.111, -4.903, 20.534]]}}, {"contact_face": "(112)", "contact_strains_percent": [2.5, 2.5], "area_angstrom2": 89.7, "formula": "Co32Si112Ta52", "electron_barrier_eV": 0.69, "hole_barrier_eV": 0.43, "interface_energy_J_per_m2": 0.3, "rough_electron_barriers_at_the_semiconductors_upper_and_lower_faces_from_the_field_in_its_middle_eV": [0.61, 0.77], "k_mesh": [4, 4, 1], "largest_force_eV_per_angstrom": 0.092, "relaxation_settled": true, "thickest_mixed_layer_angstrom": 2.4, "contact_atoms": 84, "contact_atoms_over_3.6_angstrom_from_the_semiconductors": 48, "structure_from_the_learned_potential": {"lattice_angstrom": [[-1.923, 9.993, 0.0], [-7.693, -6.662, 0.0], [-1.753, -5.948, 37.85]], "species": ["Ta", "Ta", "Ta", "Ta", "Ta", "Ta", "Co", "Co", "Co", "Co", "Ta", "Ta", "Ta", "Ta", "Ta", "Ta", "Si", "Ta", "Ta", "Si", "Co", "Co", "Co", "Co", "Si", "Si", "Si", "Si", "Si", "Si", "Si", "Co", "Si", "Si", "Si", "Si", "Si", "Co", "Si", "Si", "Si", "Si", "Si", "Si", "Si", "Si", "Si", "Si", "Si", "Si", "Si", "Si", "Si", "Si", "Si", "Si", "Si", "Si", "Si", "Si", "Si", "Si", "Si", "Si", "Si", "Si", "Si", "Si", "Si", "Si", "Si", "Si", "Si", "Si", "Si", "Si", "Si", "Si", "Si", "Si", "Si", "Si", "Si", "Si", "Si", "Si", "Si", "Si", "Si", "Si", "Si", "Si", "Si", "Si", "Si", "Si", "Si", "Si", "Si", "Si", "Si", "Si", "Si", "Si", "Si", "Si", "Si", "Si", "Si", "Si", "Si", "Si", "Si", "Si", "Si", "Si", "Si", "Si", "Si", "Si", "Si", "Si", "Si", "Si", "Si", "Si", "Si", "Co", "Si", "Co", "Si", "Si", "Si", "Si", "Si", "Si", "Co", "Co", "Co", "Co", "Ta", "Ta", "Si", "Ta", "Si", "Ta", "Ta", "Ta", "Ta", "Ta", "Co", "Co", "Co", "Co", "Ta", "Ta", "Ta", "Ta", "Ta", "Ta", "Ta", "Ta", "Ta", "Ta", "Ta", "Ta", "Co", "Co", "Co", "Co", "Ta", "Ta", "Ta", "Ta", "Ta", "Ta", "Ta", "Ta", "Co", "Co", "Co", "Co", "Ta", "Ta", "Ta", "Ta", "Ta", "Ta", "Ta", "Ta", "Co", "Co", "Co", "Co", "Ta", "Ta"], "cartesian_positions_angstrom": [[-8.637, 1.062, -15.371], [-4.813, 4.394, -15.338], [-1.88, 2.941, -14.837], [-7.688, -5.926, -14.769], [-5.754, -0.35, -14.762], [-3.863, -2.533, -14.698], [-8.183, -1.53, -14.711], [-3.402, 8.571, -14.626], [-4.343, 1.882, -14.591], [-7.183, 5.16, -14.575], [-2.914, 6.065, -14.123], [-6.753, 2.667, -13.986], [-6.616, -3.1, -13.36], [-2.913, 0.284, -13.259], [-7.764, -0.119, -12.734], [-3.747, 3.394, -12.681], [-0.887, 1.916, -12.652], [-1.994, 8.724, -12.581], [-5.709, 5.46, -12.518], [-4.877, -1.354, -12.513], [-1.393, 4.248, -12.453], [-4.393, 7.722, -12.411], [-8.278, 4.385, -12.29], [-5.408, 1.104, -12.228], [-2.863, 5.822, -11.601], [-7.352, 2.366, -11.444], [-7.34, -2.166, -11.057], [-3.62, 1.626, -10.844], [-1.874, -0.635, -10.814], [-5.761, -3.953, -10.737], [-5.43, 3.37, -10.66], [-4.047, -0.471, -10.611], [-7.758, -5.766, -10.525], [-1.675, 2.999, -10.522], [-3.532, -2.708, -10.432], [-8.689, 0.689, -10.397], [-6.316, -0.187, -10.434], [-3.146, 7.348, -10.09], [-3.839, -0.05, -8.371], [-5.754, -3.418, -8.319], [-5.687, 3.323, -8.288], [-7.541, 0.034, -8.264], [-7.635, -6.506, -8.262], [-4.014, 6.616, -8.224], [-1.947, 7.825, -7.8], [-1.893, 3.345, -8.207], [-7.646, -2.225, -7.498], [-1.94, 1.098, -7.451], [-3.819, 4.433, -7.446], [-7.605, 4.425, -7.433], [-5.663, 1.134, -7.436], [-3.922, -2.206, -7.414], [-7.693, -2.221, -5.104], [-1.923, 7.773, -5.104], [-5.77, 1.11, -5.104], [-7.693, 4.442, -5.104], [-1.923, 1.11, -5.104], [-3.846, 4.442, -5.104], [-3.846, -2.221, -5.104], [-5.77, -1.11, -4.318], [-7.693, 2.221, -4.318], [-3.846, 2.221, -4.318], [-5.77, 5.552, -4.318], [-7.693, -4.442, -4.318], [-1.923, 5.552, -4.318], [-1.923, -1.11, -4.318], [-5.77, -1.11, -1.963], [-7.693, 2.221, -1.963], [-3.846, 2.221, -1.963], [-5.77, 5.552, -1.963], [-7.693, -4.442, -1.963], [-1.923, 5.552, -1.963], [-1.923, -1.11, -1.963], [-3.846, 0.0, -1.178], [-5.77, 3.331, -1.178], [-1.923, 3.331, -1.178], [-3.846, 6.662, -1.178], [-5.77, -3.331, -1.178], [-7.693, 0.0, -1.178], [-1.923, 9.993, -1.178], [-3.846, 0.0, 1.178], [-5.77, 3.331, 1.178], [-1.923, 3.331, 1.178], [-3.846, 6.662, 1.178], [-5.77, -3.331, 1.178], [-7.693, 0.0, 1.178], [-1.923, 9.993, 1.178], [-1.923, 1.11, 1.963], [-3.846, 4.442, 1.963], [-7.693, -2.221, 1.963], [-1.923, 7.773, 1.963], [-3.846, -2.221, 1.963], [-5.77, 1.11, 1.963], [-7.693, 4.442, 1.963], [-1.923, 1.11, 4.318], [-3.846, 4.442, 4.318], [-7.693, -2.221, 4.318], [-1.923, 7.773, 4.318], [-3.846, -2.221, 4.318], [-5.77, 1.11, 4.318], [-7.693, 4.442, 4.318], [-7.693, -4.442, 5.104], [-1.923, 5.552, 5.104], [-5.77, -1.11, 5.104], [-7.693, 2.221, 5.104], [-1.923, -1.11, 5.104], [-3.846, 2.221, 5.104], [-5.77, 5.552, 5.104], [-5.792, -1.132, 7.38], [-7.662, 2.233, 7.44], [-3.843, 2.235, 7.465], [-5.767, 5.508, 7.453], [-7.686, -4.512, 7.489], [-1.963, -1.167, 7.506], [-1.965, 5.608, 7.577], [-3.912, 0.007, 8.182], [-5.743, -3.334, 8.176], [-1.897, 3.33, 8.236], [-7.631, 0.038, 8.228], [-5.75, 3.308, 8.318], [-1.931, 9.854, 8.369], [-3.984, 6.641, 8.471], [-4.986, -2.682, 10.308], [-4.753, -0.133, 10.36], [-7.215, 0.839, 10.418], [-1.643, 2.793, 10.508], [-7.834, -5.78, 10.582], [-9.323, 1.974, 10.63], [-3.734, 4.599, 10.662], [-4.699, 6.744, 10.728], [-5.922, 3.129, 10.722], [-2.316, 6.515, 10.869], [-1.882, -1.321, 10.895], [-7.529, 4.865, 11.074], [-3.149, 1.352, 11.546], [-6.758, -1.657, 11.616], [-8.164, 0.129, 12.347], [-4.319, 3.343, 12.449], [-5.078, -3.381, 12.462], [-1.276, 0.086, 12.493], [-1.769, 4.505, 12.614], [-5.649, 1.086, 12.602], [-8.631, 2.563, 12.639], [-3.824, -1.129, 12.638], [-4.786, 5.664, 12.663], [-7.559, -4.262, 12.718], [-2.917, 7.484, 13.312], [-6.697, 4.078, 13.453], [-2.758, 1.715, 14.084], [-6.621, -1.597, 14.143], [-2.312, -0.81, 14.668], [-1.357, 5.917, 14.662], [-5.173, 2.499, 14.71], [-6.112, -4.121, 14.72], [-7.607, 1.433, 14.787], [-3.72, 4.734, 14.818], [-7.585, -6.344, 14.835], [-3.717, -3.065, 14.836], [-4.724, 0.017, 15.395], [-0.879, 3.37, 15.403], [-6.579, 4.215, 16.238], [-2.744, 7.565, 16.173], [-3.695, 2.764, 16.864], [-7.542, -0.541, 16.848], [-5.689, -2.677, 16.865], [-1.844, 0.64, 16.853], [-7.089, -4.915, 16.852], [-3.246, -1.6, 16.839], [-6.118, 1.702, 16.847], [-2.255, 5.046, 16.838], [-4.686, 5.857, 17.53], [-8.554, 2.527, 17.529], [-4.665, 0.073, 18.275], [-0.81, 3.403, 18.283], [-1.749, -1.374, 18.946], [-5.599, -4.702, 18.96], [-5.668, 3.15, 18.96], [-1.814, 6.479, 18.952], [-7.09, 0.896, 18.96], [-3.23, 4.226, 18.952], [-4.188, -2.45, 18.956], [-0.338, 0.888, 18.954], [-2.767, 1.704, 19.617], [-6.622, -1.618, 19.631], [-4.638, 5.887, 20.371], [-8.489, 2.577, 20.393], [-1.718, 4.469, 21.057], [-5.606, 1.152, 21.059], [-3.742, -0.972, 21.022], [-7.573, -4.325, 21.064], [-5.173, -3.259, 21.065], [-1.311, 0.067, 21.053], [-4.18, 3.378, 21.06], [-8.025, 0.05, 21.088], [-2.737, 7.52, 21.684], [-6.614, 4.211, 21.733]]}, "structure_relaxed_in_r2scan": {"lattice_angstrom": [[-1.923, 9.993, 0.0], [-7.693, -6.662, 0.0], [-1.786, -5.947, 37.916]], "species": ["Ta", "Ta", "Ta", "Ta", "Ta", "Ta", "Co", "Co", "Co", "Co", "Ta", "Ta", "Ta", "Ta", "Ta", "Ta", "Si", "Ta", "Ta", "Si", "Co", "Co", "Co", "Co", "Si", "Si", "Si", "Si", "Si", "Si", "Si", "Co", "Si", "Si", "Si", "Si", "Si", "Co", "Si", "Si", "Si", "Si", "Si", "Si", "Si", "Si", "Si", "Si", "Si", "Si", "Si", "Si", "Si", "Si", "Si", "Si", "Si", "Si", "Si", "Si", "Si", "Si", "Si", "Si", "Si", "Si", "Si", "Si", "Si", "Si", "Si", "Si", "Si", "Si", "Si", "Si", "Si", "Si", "Si", "Si", "Si", "Si", "Si", "Si", "Si", "Si", "Si", "Si", "Si", "Si", "Si", "Si", "Si", "Si", "Si", "Si", "Si", "Si", "Si", "Si", "Si", "Si", "Si", "Si", "Si", "Si", "Si", "Si", "Si", "Si", "Si", "Si", "Si", "Si", "Si", "Si", "Si", "Si", "Si", "Si", "Si", "Si", "Si", "Si", "Si", "Si", "Si", "Co", "Si", "Co", "Si", "Si", "Si", "Si", "Si", "Si", "Co", "Co", "Co", "Co", "Ta", "Ta", "Si", "Ta", "Si", "Ta", "Ta", "Ta", "Ta", "Ta", "Co", "Co", "Co", "Co", "Ta", "Ta", "Ta", "Ta", "Ta", "Ta", "Ta", "Ta", "Ta", "Ta", "Ta", "Ta", "Co", "Co", "Co", "Co", "Ta", "Ta", "Ta", "Ta", "Ta", "Ta", "Ta", "Ta", "Co", "Co", "Co", "Co", "Ta", "Ta", "Ta", "Ta", "Ta", "Ta", "Ta", "Ta", "Co", "Co", "Co", "Co", "Ta", "Ta"], "cartesian_positions_angstrom": [[-8.66, 1.048, -15.395], [-4.851, 4.335, -15.396], [-1.924, 2.897, -14.874], [-7.732, -5.972, -14.808], [-5.808, -0.373, -14.765], [-3.928, -2.573, -14.775], [-8.233, -1.572, -14.775], [-3.439, 8.514, -14.735], [-4.399, 1.84, -14.662], [-7.227, 5.118, -14.664], [-2.953, 5.994, -14.205], [-6.805, 2.637, -14.002], [-6.658, -3.16, -13.396], [-2.999, 0.238, -13.318], [-7.842, -0.159, -12.774], [-3.773, 3.328, -12.704], [-0.94, 1.863, -12.678], [-2.094, 8.725, -12.631], [-5.76, 5.434, -12.589], [-4.885, -1.437, -12.512], [-1.441, 4.175, -12.508], [-4.408, 7.574, -12.626], [-8.36, 4.354, -12.312], [-5.492, 1.083, -12.279], [-2.748, 5.842, -11.706], [-7.45, 2.285, -11.477], [-7.393, -2.208, -11.098], [-3.644, 1.54, -10.917], [-2.069, -0.659, -10.985], [-5.786, -3.984, -10.801], [-5.527, 3.375, -10.752], [-4.245, -0.461, -10.55], [-7.846, -5.871, -10.523], [-1.721, 2.954, -10.547], [-3.65, -2.679, -10.596], [-8.835, 0.702, -10.394], [-6.474, -0.179, -10.452], [-3.347, 7.308, -10.314], [-3.876, -0.05, -8.34], [-5.725, -3.398, -8.354], [-5.687, 3.34, -8.334], [-7.633, 0.042, -8.24], [-7.654, -6.546, -8.231], [-3.845, 6.689, -8.257], [-1.927, 7.841, -7.49], [-1.899, 3.339, -8.219], [-7.634, -2.232, -7.507], [-1.96, 1.1, -7.45], [-3.815, 4.479, -7.473], [-7.614, 4.44, -7.458], [-5.696, 1.147, -7.446], [-3.847, -2.233, -7.439], [-7.693, -2.221, -5.104], [-1.923, 7.773, -5.104], [-5.77, 1.11, -5.104], [-7.693, 4.442, -5.104], [-1.923, 1.11, -5.104], [-3.846, 4.442, -5.104], [-3.846, -2.221, -5.104], [-5.77, -1.11, -4.318], [-7.693, 2.221, -4.318], [-3.846, 2.221, -4.318], [-5.77, 5.552, -4.318], [-7.693, -4.442, -4.318], [-1.923, 5.552, -4.318], [-1.923, -1.11, -4.318], [-5.77, -1.11, -1.963], [-7.693, 2.221, -1.963], [-3.846, 2.221, -1.963], [-5.77, 5.552, -1.963], [-7.693, -4.442, -1.963], [-1.923, 5.552, -1.963], [-1.923, -1.11, -1.963], [-3.846, 0.0, -1.178], [-5.77, 3.331, -1.178], [-1.923, 3.331, -1.178], [-3.846, 6.662, -1.178], [-5.77, -3.331, -1.178], [-7.693, 0.0, -1.178], [-1.923, 9.993, -1.178], [-3.846, 0.0, 1.178], [-5.77, 3.331, 1.178], [-1.923, 3.331, 1.178], [-3.846, 6.662, 1.178], [-5.77, -3.331, 1.178], [-7.693, 0.0, 1.178], [-1.923, 9.993, 1.178], [-1.923, 1.11, 1.963], [-3.846, 4.442, 1.963], [-7.693, -2.221, 1.963], [-1.923, 7.773, 1.963], [-3.846, -2.221, 1.963], [-5.77, 1.11, 1.963], [-7.693, 4.442, 1.963], [-1.923, 1.11, 4.318], [-3.846, 4.442, 4.318], [-7.693, -2.221, 4.318], [-1.923, 7.773, 4.318], [-3.846, -2.221, 4.318], [-5.77, 1.11, 4.318], [-7.693, 4.442, 4.318], [-7.693, -4.442, 5.104], [-1.923, 5.552, 5.104], [-5.77, -1.11, 5.104], [-7.693, 2.221, 5.104], [-1.923, -1.11, 5.104], [-3.846, 2.221, 5.104], [-5.77, 5.552, 5.104], [-5.783, -1.136, 7.371], [-7.655, 2.232, 7.441], [-3.852, 2.246, 7.457], [-5.766, 5.509, 7.454], [-7.675, -4.506, 7.48], [-1.958, -1.152, 7.509], [-1.974, 5.604, 7.58], [-3.915, 0.021, 8.169], [-5.735, -3.334, 8.203], [-1.897, 3.318, 8.236], [-7.63, 0.026, 8.211], [-5.754, 3.317, 8.341], [-1.913, 9.874, 8.344], [-3.99, 6.659, 8.461], [-4.98, -2.567, 10.322], [-4.741, -0.074, 10.372], [-7.131, 0.731, 10.417], [-1.591, 2.709, 10.492], [-7.766, -5.834, 10.594], [-9.208, 1.931, 10.631], [-3.754, 4.647, 10.684], [-4.731, 6.771, 10.695], [-5.924, 3.135, 10.766], [-2.267, 6.51, 10.906], [-1.755, -1.389, 10.937], [-7.474, 4.908, 11.068], [-3.144, 1.385, 11.564], [-6.864, -1.768, 11.614], [-8.112, 0.107, 12.371], [-4.3, 3.397, 12.466], [-5.054, -3.341, 12.455], [-1.26, 0.085, 12.502], [-1.77, 4.482, 12.58], [-5.635, 1.129, 12.613], [-8.553, 2.615, 12.61], [-3.753, -1.116, 12.619], [-4.764, 5.758, 12.678], [-7.523, -4.299, 12.728], [-2.818, 7.528, 13.326], [-6.632, 4.118, 13.459], [-2.715, 1.717, 14.075], [-6.601, -1.601, 14.125], [-2.293, -0.795, 14.687], [-1.312, 5.879, 14.667], [-5.149, 2.509, 14.734], [-6.087, -4.097, 14.726], [-7.6, 1.425, 14.77], [-3.697, 4.732, 14.798], [-7.576, -6.334, 14.826], [-3.698, -3.03, 14.849], [-4.714, 0.02, 15.379], [-0.868, 3.352, 15.393], [-6.548, 4.246, 16.248], [-2.706, 7.592, 16.183], [-3.682, 2.763, 16.868], [-7.541, -0.545, 16.858], [-5.691, -2.68, 16.874], [-1.845, 0.629, 16.859], [-7.072, -4.928, 16.854], [-3.242, -1.591, 16.854], [-6.119, 1.701, 16.854], [-2.254, 5.044, 16.837], [-4.656, 5.869, 17.53], [-8.532, 2.534, 17.524], [-4.67, 0.076, 18.282], [-0.827, 3.404, 18.279], [-1.761, -1.384, 18.957], [-5.628, -4.707, 18.975], [-5.7, 3.133, 18.949], [-1.844, 6.464, 18.957], [-7.109, 0.88, 18.965], [-3.253, 4.201, 18.951], [-4.204, -2.466, 18.96], [-0.364, 0.876, 18.957], [-2.784, 1.679, 19.634], [-6.657, -1.651, 19.629], [-4.707, 5.861, 20.381], [-8.564, 2.558, 20.396], [-1.768, 4.444, 21.066], [-5.648, 1.132, 21.049], [-3.791, -1.021, 21.02], [-7.636, -4.357, 21.074], [-5.222, -3.293, 21.07], [-1.355, 0.037, 21.069], [-4.225, 3.36, 21.065], [-8.078, 0.029, 21.085], [-2.81, 7.473, 21.694], [-6.688, 4.157, 21.733]]}}, {"contact_face": "(112)", "contact_strains_percent": [2.5, 2.5], "area_angstrom2": 89.7, "formula": "Co30Si112Ta51", "electron_barrier_eV": 0.59, "hole_barrier_eV": 0.53, "interface_energy_J_per_m2": 0.14, "k_mesh": [4, 4, 1], "largest_force_eV_per_angstrom": 0.107, "relaxation_settled": true, "thickest_mixed_layer_angstrom": 2.1, "contact_atoms": 81, "contact_atoms_over_3.6_angstrom_from_the_semiconductors": 46, "structure_from_the_learned_potential": {"lattice_angstrom": [[-1.923, 9.993, 0.0], [-7.693, -6.662, 0.0], [0.233, 1.446, 37.806]], "species": ["Ta", "Ta", "Ta", "Ta", "Ta", "Ta", "Co", "Co", "Co", "Co", "Ta", "Ta", "Ta", "Ta", "Ta", "Ta", "Ta", "Ta", "Si", "Co", "Co", "Si", "Co", "Co", "Si", "Si", "Si", "Si", "Si", "Si", "Si", "Co", "Si", "Si", "Si", "Si", "Si", "Si", "Si", "Si", "Si", "Si", "Si", "Si", "Si", "Si", "Si", "Si", "Si", "Si", "Si", "Si", "Si", "Si", "Si", "Si", "Si", "Si", "Si", "Si", "Si", "Si", "Si", "Si", "Si", "Si", "Si", "Si", "Si", "Si", "Si", "Si", "Si", "Si", "Si", "Si", "Si", "Si", "Si", "Si", "Si", "Si", "Si", "Si", "Si", "Si", "Si", "Si", "Si", "Si", "Si", "Si", "Si", "Si", "Si", "Si", "Si", "Si", "Si", "Si", "Si", "Si", "Si", "Si", "Si", "Si", "Si", "Si", "Si", "Si", "Si", "Si", "Si", "Si", "Si", "Si", "Si", "Si", "Si", "Si", "Si", "Si", "Si", "Si", "Si", "Si", "Si", "Si", "Si", "Co", "Si", "Si", "Co", "Co", "Si", "Co", "Co", "Si", "Si", "Ta", "Ta", "Ta", "Ta", "Si", "Ta", "Ta", "Ta", "Co", "Co", "Co", "Co", "Ta", "Ta", "Ta", "Ta", "Ta", "Ta", "Ta", "Ta", "Ta", "Ta", "Ta", "Ta", "Co", "Co", "Co", "Co", "Ta", "Ta", "Ta", "Ta", "Ta", "Ta", "Ta", "Ta", "Co", "Co", "Co", "Co", "Ta", "Ta", "Ta", "Ta", "Ta", "Ta", "Ta", "Ta", "Co", "Co", "Co", "Co", "Ta", "Ta"], "cartesian_positions_angstrom": [[-7.636, 1.106, -15.425], [-2.829, -0.55, -15.355], [-5.466, 3.499, -14.8], [-0.655, 1.807, -14.771], [-7.409, -2.155, -14.768], [-4.538, 6.259, -14.768], [-8.135, 3.622, -14.702], [-4.768, -2.212, -14.684], [-1.924, 6.053, -14.667], [-3.33, 1.983, -14.626], [-5.268, 0.308, -14.099], [-2.392, 8.605, -14.076], [-5.363, -4.344, -13.362], [-2.484, 3.944, -13.214], [-8.102, -0.193, -12.79], [-7.197, 2.427, -12.735], [-2.359, 0.822, -12.64], [-3.388, -1.852, -12.577], [-4.892, 4.84, -12.559], [-5.993, -1.91, -12.475], [-3.159, 6.528, -12.47], [-7.772, -3.626, -12.457], [-7.401, -6.034, -12.467], [-4.588, 2.462, -12.374], [-5.256, 0.191, -11.55], [-1.982, 8.476, -11.497], [-7.602, 4.498, -11.06], [-2.038, 5.415, -10.949], [-4.928, -3.213, -10.839], [-7.304, -1.724, -10.74], [-3.192, 2.346, -10.632], [-1.228, 3.382, -10.446], [-5.883, 2.917, -10.49], [-7.435, 0.928, -10.477], [-3.89, 7.354, -10.469], [-0.53, 1.147, -10.45], [-3.091, -0.285, -10.384], [-7.734, -2.319, -8.287], [-5.602, -3.359, -8.484], [-2.165, 3.143, -8.421], [-0.037, 0.092, -8.328], [-7.707, 0.085, -8.326], [-3.832, 6.684, -8.241], [-3.772, -0.071, -8.167], [-5.776, 3.265, -8.19], [-7.697, 4.462, -7.511], [-1.93, 7.834, -7.486], [-3.861, 4.443, -7.483], [-5.738, 1.034, -7.443], [-3.84, -2.263, -7.414], [-1.916, 1.081, -7.374], [-7.693, -2.221, -5.104], [-1.923, 7.773, -5.104], [-5.77, 1.11, -5.104], [-7.693, 4.442, -5.104], [-1.923, 1.11, -5.104], [-3.846, 4.442, -5.104], [-3.846, -2.221, -5.104], [-5.77, -1.11, -4.318], [-7.693, 2.221, -4.318], [-3.846, 2.221, -4.318], [-5.77, 5.552, -4.318], [-7.693, -4.442, -4.318], [-1.923, 5.552, -4.318], [-1.923, -1.11, -4.318], [-5.77, -1.11, -1.963], [-7.693, 2.221, -1.963], [-3.846, 2.221, -1.963], [-5.77, 5.552, -1.963], [-7.693, -4.442, -1.963], [-1.923, 5.552, -1.963], [-1.923, -1.11, -1.963], [-3.846, 0.0, -1.178], [-5.77, 3.331, -1.178], [-1.923, 3.331, -1.178], [-3.846, 6.662, -1.178], [-5.77, -3.331, -1.178], [-7.693, 0.0, -1.178], [-1.923, 9.993, -1.178], [-3.846, 0.0, 1.178], [-5.77, 3.331, 1.178], [-1.923, 3.331, 1.178], [-3.846, 6.662, 1.178], [-5.77, -3.331, 1.178], [-7.693, 0.0, 1.178], [-1.923, 9.993, 1.178], [-1.923, 1.11, 1.963], [-3.846, 4.442, 1.963], [-7.693, -2.221, 1.963], [-1.923, 7.773, 1.963], [-3.846, -2.221, 1.963], [-5.77, 1.11, 1.963], [-7.693, 4.442, 1.963], [-1.923, 1.11, 4.318], [-3.846, 4.442, 4.318], [-7.693, -2.221, 4.318], [-1.923, 7.773, 4.318], [-3.846, -2.221, 4.318], [-5.77, 1.11, 4.318], [-7.693, 4.442, 4.318], [-7.693, -4.442, 5.104], [-1.923, 5.552, 5.104], [-5.77, -1.11, 5.104], [-7.693, 2.221, 5.104], [-1.923, -1.11, 5.104], [-3.846, 2.221, 5.104], [-5.77, 5.552, 5.104], [-7.66, -4.415, 7.424], [-5.791, -1.173, 7.448], [-7.685, 2.221, 7.467], [-1.981, -1.123, 7.461], [-1.953, 5.51, 7.47], [-5.744, 5.606, 7.489], [-3.838, 2.224, 7.498], [-0.046, 0.008, 8.095], [-7.717, -0.044, 8.14], [-5.768, 3.391, 8.215], [-3.927, -0.01, 8.23], [-5.757, -3.361, 8.369], [-3.8, 6.684, 8.356], [-1.881, 3.301, 8.366], [-0.437, 0.1, 10.356], [-7.392, -0.103, 10.415], [-4.458, 0.325, 10.488], [-0.836, 2.776, 10.48], [-5.709, 3.641, 10.524], [-3.32, 6.723, 10.724], [-6.071, -3.411, 10.783], [-3.206, 4.3, 10.853], [-6.148, 1.521, 11.285], [-8.021, 2.764, 11.442], [-2.394, 0.95, 11.512], [-5.859, -1.025, 11.804], [-6.879, 4.781, 12.206], [-5.019, 6.144, 12.344], [-1.95, 3.093, 12.371], [-8.095, 0.415, 12.455], [-7.876, -2.034, 12.496], [-3.549, -1.163, 12.518], [-2.698, 8.652, 12.529], [-7.5, -5.214, 12.599], [-4.523, 3.052, 12.729], [-2.58, 5.571, 13.196], [-5.636, 0.749, 13.255], [-5.423, -2.979, 13.344], [-7.447, 2.626, 13.976], [-2.634, 0.972, 14.096], [-4.616, -0.758, 14.56], [-1.688, 7.562, 14.593], [-6.034, -4.97, 14.636], [-3.103, 3.463, 14.66], [-4.388, 7.65, 14.668], [-5.328, 4.971, 14.711], [-7.273, -0.683, 14.743], [-8.188, -3.396, 14.761], [-0.317, 0.062, 15.325], [-5.088, 1.87, 15.481], [-5.287, -2.844, 16.149], [-2.396, 5.506, 16.079], [-3.154, -0.459, 16.758], [-7.955, 1.245, 16.777], [-7.009, 3.916, 16.8], [-2.197, 2.215, 16.814], [-7.221, -4.542, 16.781], [-4.315, 3.842, 16.797], [-5.793, -0.328, 16.759], [-2.896, 7.983, 16.747], [-4.85, 6.341, 17.431], [-7.737, -2.0, 17.453], [-0.228, 0.042, 18.202], [-5.026, 1.716, 18.262], [-5.751, -4.183, 18.883], [-2.861, 4.135, 18.896], [-1.938, 6.821, 18.889], [-4.824, -1.506, 18.871], [-2.165, -1.61, 18.875], [-6.982, 0.054, 18.871], [-0.722, 2.571, 18.887], [-5.519, 4.25, 18.886], [-7.484, 2.566, 19.545], [-2.663, 0.896, 19.568], [-4.763, 6.309, 20.311], [-7.665, -2.023, 20.313], [-2.606, 8.716, 20.984], [-5.495, 0.384, 20.978], [-4.566, 3.058, 20.985], [-7.453, -5.277, 20.973], [-6.73, 4.639, 20.973], [-1.924, 2.971, 21.011], [-3.355, -1.165, 20.986], [-8.173, 0.477, 21.0], [-2.418, 5.479, 21.688], [-5.298, -2.837, 21.627]]}, "structure_relaxed_in_r2scan": {"lattice_angstrom": [[-1.923, 9.993, 0.0], [-7.693, -6.662, 0.0], [0.248, 1.694, 37.915]], "species": ["Ta", "Ta", "Ta", "Ta", "Ta", "Ta", "Co", "Co", "Co", "Co", "Ta", "Ta", "Ta", "Ta", "Ta", "Ta", "Ta", "Ta", "Si", "Co", "Co", "Si", "Co", "Co", "Si", "Si", "Si", "Si", "Si", "Si", "Si", "Co", "Si", "Si", "Si", "Si", "Si", "Si", "Si", "Si", "Si", "Si", "Si", "Si", "Si", "Si", "Si", "Si", "Si", "Si", "Si", "Si", "Si", "Si", "Si", "Si", "Si", "Si", "Si", "Si", "Si", "Si", "Si", "Si", "Si", "Si", "Si", "Si", "Si", "Si", "Si", "Si", "Si", "Si", "Si", "Si", "Si", "Si", "Si", "Si", "Si", "Si", "Si", "Si", "Si", "Si", "Si", "Si", "Si", "Si", "Si", "Si", "Si", "Si", "Si", "Si", "Si", "Si", "Si", "Si", "Si", "Si", "Si", "Si", "Si", "Si", "Si", "Si", "Si", "Si", "Si", "Si", "Si", "Si", "Si", "Si", "Si", "Si", "Si", "Si", "Si", "Si", "Si", "Si", "Si", "Si", "Si", "Si", "Si", "Co", "Si", "Si", "Co", "Co", "Si", "Co", "Co", "Si", "Si", "Ta", "Ta", "Ta", "Ta", "Si", "Ta", "Ta", "Ta", "Co", "Co", "Co", "Co", "Ta", "Ta", "Ta", "Ta", "Ta", "Ta", "Ta", "Ta", "Ta", "Ta", "Ta", "Ta", "Co", "Co", "Co", "Co", "Ta", "Ta", "Ta", "Ta", "Ta", "Ta", "Ta", "Ta", "Co", "Co", "Co", "Co", "Ta", "Ta", "Ta", "Ta", "Ta", "Ta", "Ta", "Ta", "Co", "Co", "Co", "Co", "Ta", "Ta"], "cartesian_positions_angstrom": [[-7.77, 0.858, -15.464], [-2.957, -0.794, -15.403], [-5.64, 3.267, -14.88], [-0.81, 1.582, -14.867], [-7.591, -2.359, -14.862], [-4.719, 6.05, -14.829], [-8.29, 3.38, -14.776], [-4.918, -2.438, -14.765], [-2.095, 5.865, -14.781], [-3.502, 1.716, -14.721], [-5.431, 0.05, -14.183], [-2.545, 8.38, -14.149], [-5.585, -4.532, -13.414], [-2.718, 3.734, -13.335], [-8.318, -0.427, -12.832], [-7.394, 2.232, -12.759], [-2.409, 0.667, -12.641], [-3.549, -2.094, -12.557], [-5.103, 4.606, -12.671], [-6.225, -2.182, -12.605], [-3.339, 6.301, -12.556], [-8.022, -3.847, -12.58], [-7.566, -6.223, -12.522], [-4.84, 2.209, -12.52], [-5.605, -0.098, -11.672], [-2.182, 8.311, -11.582], [-7.709, 4.347, -11.093], [-2.282, 5.088, -11.068], [-5.209, -3.305, -10.84], [-7.56, -2.061, -10.854], [-3.461, 2.246, -10.849], [-1.521, 3.08, -10.574], [-6.037, 2.676, -10.522], [-7.561, 0.656, -10.458], [-3.939, 7.178, -10.506], [-0.462, 1.082, -10.428], [-3.495, -0.36, -10.526], [-7.67, -2.251, -7.496], [-5.706, -3.291, -8.41], [-1.868, 3.276, -8.346], [-0.055, 0.07, -8.284], [-7.703, 0.03, -8.204], [-3.831, 6.654, -8.226], [-3.786, -0.034, -8.206], [-5.78, 3.291, -8.242], [-7.706, 4.481, -7.501], [-1.929, 7.827, -7.467], [-3.795, 4.396, -7.51], [-5.741, 1.084, -7.434], [-3.836, -2.248, -7.434], [-1.92, 1.141, -7.391], [-7.693, -2.221, -5.104], [-1.923, 7.773, -5.104], [-5.77, 1.11, -5.104], [-7.693, 4.442, -5.104], [-1.923, 1.11, -5.104], [-3.846, 4.442, -5.104], [-3.846, -2.221, -5.104], [-5.77, -1.11, -4.318], [-7.693, 2.221, -4.318], [-3.846, 2.221, -4.318], [-5.77, 5.552, -4.318], [-7.693, -4.442, -4.318], [-1.923, 5.552, -4.318], [-1.923, -1.11, -4.318], [-5.77, -1.11, -1.963], [-7.693, 2.221, -1.963], [-3.846, 2.221, -1.963], [-5.77, 5.552, -1.963], [-7.693, -4.442, -1.963], [-1.923, 5.552, -1.963], [-1.923, -1.11, -1.963], [-3.846, 0.0, -1.178], [-5.77, 3.331, -1.178], [-1.923, 3.331, -1.178], [-3.846, 6.662, -1.178], [-5.77, -3.331, -1.178], [-7.693, 0.0, -1.178], [-1.923, 9.993, -1.178], [-3.846, 0.0, 1.178], [-5.77, 3.331, 1.178], [-1.923, 3.331, 1.178], [-3.846, 6.662, 1.178], [-5.77, -3.331, 1.178], [-7.693, 0.0, 1.178], [-1.923, 9.993, 1.178], [-1.923, 1.11, 1.963], [-3.846, 4.442, 1.963], [-7.693, -2.221, 1.963], [-1.923, 7.773, 1.963], [-3.846, -2.221, 1.963], [-5.77, 1.11, 1.963], [-7.693, 4.442, 1.963], [-1.923, 1.11, 4.318], [-3.846, 4.442, 4.318], [-7.693, -2.221, 4.318], [-1.923, 7.773, 4.318], [-3.846, -2.221, 4.318], [-5.77, 1.11, 4.318], [-7.693, 4.442, 4.318], [-7.693, -4.442, 5.104], [-1.923, 5.552, 5.104], [-5.77, -1.11, 5.104], [-7.693, 2.221, 5.104], [-1.923, -1.11, 5.104], [-3.846, 2.221, 5.104], [-5.77, 5.552, 5.104], [-7.672, -4.408, 7.422], [-5.785, -1.182, 7.428], [-7.684, 2.235, 7.462], [-1.98, -1.137, 7.479], [-1.949, 5.501, 7.457], [-5.715, 5.623, 7.517], [-3.841, 2.213, 7.491], [-0.05, 0.015, 8.109], [-7.709, -0.041, 8.085], [-5.759, 3.398, 8.206], [-3.944, -0.017, 8.253], [-5.764, -3.361, 8.377], [-3.743, 6.683, 8.42], [-1.894, 3.303, 8.374], [-0.546, 0.123, 10.367], [-7.387, -0.089, 10.345], [-4.583, 0.332, 10.5], [-0.851, 2.703, 10.498], [-5.779, 3.576, 10.513], [-2.984, 6.683, 10.779], [-6.109, -3.384, 10.804], [-3.208, 4.224, 10.83], [-6.305, 1.519, 11.354], [-8.086, 2.826, 11.434], [-2.497, 0.947, 11.508], [-5.959, -1.055, 11.81], [-6.874, 4.802, 12.16], [-4.986, 6.142, 12.401], [-2.005, 3.039, 12.394], [-8.481, 0.36, 12.257], [-7.907, -2.134, 12.488], [-3.669, -1.129, 12.558], [-2.804, 8.685, 12.59], [-7.522, -5.218, 12.635], [-4.587, 3.075, 12.745], [-2.593, 5.495, 13.244], [-5.557, 0.73, 13.231], [-5.449, -2.995, 13.365], [-7.516, 2.521, 13.928], [-2.684, 0.941, 14.103], [-4.667, -0.803, 14.648], [-1.743, 7.538, 14.625], [-6.076, -5.002, 14.67], [-3.152, 3.414, 14.713], [-4.448, 7.633, 14.702], [-5.411, 4.933, 14.727], [-7.325, -0.638, 14.637], [-8.255, -3.393, 14.774], [-0.355, 0.038, 15.348], [-5.173, 1.836, 15.483], [-5.353, -2.853, 16.165], [-2.47, 5.495, 16.101], [-3.245, -0.456, 16.78], [-8.023, 1.206, 16.79], [-7.092, 3.872, 16.82], [-2.276, 2.208, 16.827], [-7.292, -4.553, 16.803], [-4.402, 3.831, 16.813], [-5.886, -0.357, 16.772], [-2.986, 7.979, 16.763], [-4.932, 6.318, 17.468], [-7.828, -2.003, 17.453], [-0.298, 0.03, 18.234], [-5.102, 1.695, 18.276], [-5.861, -4.191, 18.898], [-2.969, 4.136, 18.914], [-2.06, 6.797, 18.896], [-4.942, -1.515, 18.896], [-2.266, -1.601, 18.895], [-7.081, 0.059, 18.9], [-0.828, 2.551, 18.911], [-5.637, 4.228, 18.91], [-7.576, 2.555, 19.582], [-2.759, 0.887, 19.601], [-4.896, 6.309, 20.338], [-7.802, -2.025, 20.319], [-2.725, 8.724, 21.002], [-5.618, 0.387, 21.004], [-4.689, 3.058, 21.0], [-7.569, -5.272, 21.0], [-6.855, 4.652, 21.008], [-2.05, 2.968, 21.032], [-3.474, -1.172, 21.014], [-8.308, 0.482, 21.01], [-2.567, 5.465, 21.707], [-5.448, -2.803, 21.661]]}}], "notes_on_the_results": {"notes": ["in all of its cells the two crystals have mixed, so the interface isn't abrupt: the barrier there is that of the mixed layer found, and not of the contact's own crystal and face, and the interface energy includes the heat of that reaction, as far as this thin cell and short search let it go", "the search could add or remove atoms at the chemical potentials given, as if from a reservoir, and the interface energy includes what that gained; had the two crystals been their only source, with pure elements left over, the same cells would give 0.37 J/m², or less if those elements reacted in turn"]}, "run_times": ["structure search with the learned potential PET-MAD, 5 runs (156 to 196 atoms): 604 to 1,107 s each on 16 vCPUs (AMD EPYC, Intel Xeon).", "r²SCAN relaxation in our DFT code, 4 runs (161 to 196 atoms): 188 to 663 s each on 16 vCPUs (AMD EPYC).", "r²SCAN single point in our DFT code (194 atoms): 720 s on 60 vCPUs (AMD EPYC).", "r²SCAN single point in our DFT code (161 atoms): 176 s on 16 vCPUs (AMD EPYC).", "r²SCAN single point in our DFT code, 2 runs (193 to 196 atoms): 169 to 210 s each on 60 vCPUs (AMD EPYC)."]}